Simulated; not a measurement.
{"formula": "Ag2PdF5", "space_group": "C2/c", "property": "lattice thermal conductivity", "of": {"temperature_K": 600}, "method": {"name": "the phonons' Boltzmann equation with three-phonon, four-phonon and isotope scattering but none by spins, and wave-like tunnelling between branches, on forces from r²SCAN", "program": "The DFT code, phono3py 4.13 and FourPhonon 1.3, with our own scripts for the force constants", "known_error": "In our tests near 300 K, some in PBEsol, crystals that were too anharmonic for this method or had imaginary modes came out at 0.3 to 4 times the measured value."}, "notes": ["The crystal is taken as perfectly ordered, and any mixing of its elements on one kind of site, as in a solid solution, would usually lower the conductivity, and greatly if their masses differ widely.", "The forces are those of the antiferromagnetic state that was calculated, at 0 K. Heat that the spins carry is left out, and so is their scattering of phonons. That scattering would lower the lattice's part, above all where the spins are disordered. In our test at 300 K, MnF₂, MnO and MnTe, and NiO and Fe₂O₃ with a U, came out at 0.7 to 1.4 times their measured conductivities, but Cr₂O₃ at 3.4 times.", "An element's sites are numbered in the order in which the structure lists them.", "Wavevectors q are in the reciprocal axes of the conventional cell.", "The remaining notes are on the crystal's structure and ground state.", "r²SCAN can choose the wrong magnetic order, or give one to a crystal that really has none."], "caution": "Some of these results are doubtful; see the notes after them.", "values": {"conductivity_W_per_m_K": null}, "structure": {"cell": {"a": 10.949, "b": 5.51, "c": 8.239, "beta": 112.91}, "sites": [["Ag", "8f", 0.1464, 0.4764, 0.3236], ["Pd", "4a", 0, 0, 0], ["F", "4e", 0, 0.1034, 0.25], ["F", "8f", 0.1353, 0.2506, 0.041], ["F", "8f", 0.1431, 0.2419, 0.5992]], "relaxed_in": "r²SCAN", "starting_structure": "a calculated one from the Alexandria database"}, "ground_state": {"method": "r²SCAN", "program": "dft", "energy_above_hull_meV_per_atom": 0, "magnetic_order": "antiferromagnetic"}, "notes_on_the_results": {"notes": ["The conductivity isn't settled, since in displacements as large as thermal motion's at 600 K the cubic forces are 31.7% of the harmonic ones, and we trust force constants of the lattice at rest only up to 30%. The fitted force constants give no imaginary phonon.", "Its phonons' widths are on average 31.3% of their frequencies, counting none as over 100%, where we trust this perturbation theory only up to 8%. Without four-phonon scattering, whose calculated rates are unsure once they are so high, the mean width would be 19.2%. The solution itself came to 0.65 W/(m K), as a mean over directions. That and the figures below may be far off, and count as no values. In our tests, crystals that were too anharmonic mostly came out at 0.4 to 0.9 times their measured conductivities, but CuI at 4 times. The force constants were fitted to the forces in 86 randomly displaced supercells, with Born charges found by perturbation theory with PBEsol+U, on the crystal as relaxed in that, with a U of 3.5 eV on Pd.", "By direction, the solution came to 0.65 W/(m K) along a, 0.66 along b and 0.66 along c, and its principal values are 0.61, 0.66 and 0.67. The lowest lies 28° from the normal to b and c.", "The heat capacity is 2.81 MJ/(m³ K). In displacements as large as classical thermal motion's, the cubic forces are 32% of the harmonic ones. The strongest bonds set that figure, which says little of a loosely held atom. Over all the modes, most of which carry little heat, the phonons' widths are on average 31.3% of their frequencies, and would be 19.2% without four-phonon scattering. Four-phonon collisions make 36% of the scattering of those that carry the heat.", "Half of the heat is carried by phonons below 44 cm⁻¹, and nine tenths below 412, in a spectrum that reaches 559 and whose widest gap runs from 303 to 347. Half is carried by free paths of over 0.59 nm, in modes that hold 2.5% of the heat capacity. Half is carried by phonons that are faster than 1.6 km/s, and half by those that live longer than 0.40 ps. These medians follow whichever modes still carry the heat, so more scattering can raise them.", "By frequency, in steps of 50 cm⁻¹ from zero, the shares of the heat are 55, 13, 7, 4, 2, 4, 0, 5 and 8%, with 4% above 450. By branch, counted from the lowest at each wavevector, the first 6 carry 20, 19, 13, 3, 2 and 1%, and the other 42 together 41%.", "These are the 8 modes with the largest shares of the heat on this mesh of 450 wavevectors, each with its number of equivalent wavevectors, its frequency, speed and lifetime, and their joint share: branch 2 at q = (1/5, 0, 0), ×2, 9 cm⁻¹, 1.3 km/s, 16 ps, 2.1%; branch 3 at q = (0, 0, 1/5), ×2, 37 cm⁻¹, 4.0 km/s, 1.2 ps, 1.7%; branch 3 at q = (0, 1/9, 0), ×2, 26 cm⁻¹, 3.7 km/s, 1.6 ps, 1.7%; branch 3 at q = (1/5, 1/9, 0), ×4, 29 cm⁻¹, 3.1 km/s, 1.3 ps, 1.6%; branch 2 at q = (1/5, 1/9, −1/5), ×4, 19 cm⁻¹, 1.6 km/s, 3.9 ps, 1.5%; branch 1 at q = (1/5, 1/9, −1/5), ×4, 15 cm⁻¹, 1.9 km/s, 2.9 ps, 1.5%; branch 2 at q = (0, 1/9, 1/5), ×4, 18 cm⁻¹, 1.6 km/s, 3.6 ps, 1.4%; branch 3 at q = (1/5, 0, 0), ×2, 21 cm⁻¹, 3.2 km/s, 1.9 ps, 1.4%. The modes nearest Γ also stand for the longer waves that the mesh misses, so their shares, and those of the lowest frequencies, depend on the mesh. The four-phonon rates are sampled at random, so the lifetime and share of a mode that is scattered mostly that way can be far off.", "It would be 18% higher without four-phonon scattering, the same with one isotope of each element, and the same by relaxation times, which treat every collision as resisting the flow. Tunnelling between modes gives 71% of it, or 0.46 W/(m K), which is left out of the shares of the heat above. Our own correction for the longest sound waves, which phono3py's mesh samples poorly, gives 3% of the conductivity. In grains of 100 nm, whose walls scatter every phonon, it is 0.64 W/(m K), or 98% as much. That includes 0.46 W/(m K) of tunnelling, which was calculated again with the walls' scattering added to the modes' widths. Of the heat in those grains, tunnelling aside, half is carried below 45 cm⁻¹ and nine tenths below 412, and the lowest three branches carry 51%. With tunnelling, the conductivity within such a grain is 0.64 W/(m K) along a, 0.66 along b and 0.65 along c. Tunnelling isn't calculated again for the mean values without four-phonon scattering and with one isotope of each element, but is held at 0.46 W/(m K).", "By the fitted force constants, the lowest optical mode at Γ is 52 cm⁻¹, with 75% of its kinetic energy on Ag and 25% on F (13% on F2 and 12% on F3); and the lowest mode of the waves that double the cell, at the zone-boundary point q = (1, 0, 0), is 29 cm⁻¹, moving the atoms mostly along b, with 37% of its kinetic energy on Ag, 35% on Pd and 28% on F (12% on F2 and 10% on F3). Under 40 cm⁻¹ the fit can be off by tens of cm⁻¹, and can hide a weak instability. A mode can be low because its atoms are heavy, so these shares needn't show which atom is held most loosely.", "At 600 K its phonons are strongly damped. Heat then also shifts their frequencies, which is left out, and can change the value by a third or more.", "A separate calculation of its harmonic spectrum, by frozen waves, found no imaginary mode at its own wavevectors.", "The remaining notes are on the crystal's structure and ground state.", "Without a U, the gap in r²SCAN of a compound with moments on an open d shell can be several times too narrow."]}, "run_times": {"this_property": ["Drawing of randomly displaced supercells: 2 s on 4 vCPUs (AMD EPYC).", "r²SCAN single point, 90 runs (spin-polarised): from 15 s (48 atoms, 2×2×2 k-mesh) to 87 s (80 atoms, 18 k-points) on 16 vCPUs (AMD EPYC), summing to 47 min.", "PBEsol+U single point, 4 runs (16 atoms, spin-polarised): from 14 s (30 k-points, light settings) to 20 s (48 k-points) on 4 vCPUs (AMD EPYC), summing to 67 s.", "PBEsol+U single point (16 atoms, 200 k-points, spin-polarised): 22 s on 16 vCPUs (AMD EPYC).", "PBEsol+U search for the lowest filling of the orbitals, 2 runs (16 atoms, 12 k-points, spin-polarised, light settings): 8 to 9 s each on 4 vCPUs (AMD EPYC).", "PBEsol+U relaxation (16 atoms, 48 k-points, spin-polarised, 7 steps): 21 s on 16 vCPUs (AMD EPYC).", "PBEsol+U single point with band energies, 2 runs (16 atoms, 200 k-points, spin-polarised): 21 s (bands at 21 k-points) and 44 s (bands at 156 k-points) on 16 vCPUs (AMD EPYC).", "PBEsol+U DFPT permittivity and Born charges with their ground state (16 atoms, 100 k-points, further k-points of its own for the field's response, spin-polarised): 2.3 min on 16 vCPUs (AMD EPYC).", "phono3py and FourPhonon, phonon Boltzmann transport with three-phonon scattering and randomly sampled four-phonon processes, after a fit of force constants to given forces (16 atoms, 450 three-phonon q-points): 4.8 min on 16 vCPUs (Intel Xeon).", "Together these used 15 vCPU-hours."]}}